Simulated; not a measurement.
{"formula": "Cs2NpO2(SO4)2", "space_group": "P2_1/c", "property": "Mössbauer parameters", "of": {"nucleus": "237Np"}, "method": {"name": "r²SCAN", "program": "dft", "known_error": "In our tests its isomer shifts missed 6 measured ones by 6 mm/s on average, of a range of 92."}, "notes": ["The parameters are for atoms at rest. They are calculated with harder PAW data than usual. Velocities are for the γ ray of 59.54 keV. They are calculated without the U, on the structure and in the magnetic order that r²SCAN+U gave. The coupling is eQVzz, for the ground level's tabulated quadrupole moment Q of +3886 mb (Stone, IAEA, INDC(NDS)-0833, 2021).", "The isomer shift is against NpAl₂, from the density at the nucleus by a straight line that is fitted to the measured shifts of 6 sites. So few sites, of which only one is in a metal, make the known error itself unsure. The one of Np(VI) was missed by 16 mm/s when it was left out of the fit. We haven't compared this nucleus's calculated couplings with measured ones.", "Spin–orbit coupling is left out, which can move the gradients at and beside Np. In our tests it moved some heavy elements' by next to nothing, and Bi's in Bi₂Se₃ by over half.", "The gradients are those of the magnetic state, whose order, uneven filling of the orbitals or slight distortion can give a site a gradient or an asymmetry that the structure's symmetry forbids.", "The remaining notes are on the crystal's structure and ground state.", "The ground state's moments on neptunium are the spins alone, without the orbital moments that spin–orbit coupling brings. The real moments on neptunium, and their order, may be quite different, or they may vanish.", "With spin–orbit coupling a gap in r²SCAN+U is usually too narrow, so it needn't be nearer the real one than the gap without.", "r²SCAN+U can choose the wrong magnetic order, or give one to a crystal that really has none."], "caution": "The crystal's structure or ground state is in some doubt; see the notes after the results.", "values": {"sites": {"Np": {"isomer_shift_mm_per_s": -46, "quadrupole_coupling_mm_per_s": null}}}, "structure": {"cell": {"a": 10.8, "b": 9.041, "c": 13.041, "beta": 120.97}, "sites": [["Cs", "4e", 0.2117, 0.0991, 0.4312], ["Cs", "4e", 0.2696, 0.5756, 0.3007], ["Np", "4e", 0.2811, 0.0086, 0.1409], ["S", "4e", 0.0239, 0.7447, 0.4389], ["S", "4e", 0.4849, 0.6869, 0.1402], ["O", "4e", 0.0195, 0.2022, 0.6804], ["O", "4e", 0.0938, 0.6439, 0.0318], ["O", "4e", 0.1058, 0.1877, 0.058], ["O", "4e", 0.1232, 0.6133, 0.4666], ["O", "4e", 0.202, 0.5675, 0.7178], ["O", "4e", 0.3596, 0.0838, 0.0622], ["O", "4e", 0.3587, 0.2242, 0.2823], ["O", "4e", 0.4003, 0.7141, 0.6735], ["O", "4e", 0.4346, 0.6978, 0.014], ["O", "4e", 0.4727, 0.5335, 0.1768]], "relaxed_in": "r²SCAN+U (U = 1 eV on Np)", "starting_structure": "a calculated one from the Materials Project"}, "ground_state": {"method": "r²SCAN+U", "program": "dft", "energy_above_hull_meV_per_atom": 0, "magnetic_order": "ferromagnetic", "kind_of_order_is_decided_in_this_method": false}, "notes_on_the_results": {"notes": ["At Np the calculation gives a quadrupole coupling eQVzz of +234.09 mm/s, from Vzz = +120 towards a neighbouring O and η = 0.19, with Vzz in 10²¹ V/m².", "No quadrupole coupling is given as a value, since the f shell may be partly filled, and this calculation can't be relied on for which of its orbitals are filled.", "No hyperfine field is given, since at Np it usually comes mostly from the 5f electrons' orbital moment, which needs spin–orbit coupling.", "The remaining notes are on the crystal's structure and ground state.", "The magnetic order is undecided, since the lowest states are too close to rank with confidence.", "The electrons with a U may settle in several states, and this is the lowest that a search found in this cell.", "The ground state's band edges weren't searched for again with spin–orbit coupling, so its gap with that may be too wide."]}, "run_times": {"this_property": ["r²SCAN single point, 2 runs (60 atoms, spin-polarised): 79 s (12 k-points) and 2.5 min (36 k-points) on 16 vCPUs (AMD EPYC).", "r²SCAN single point with electric field gradients (60 atoms, 36 k-points, spin-polarised, 800 eV cutoff): 21 min on 16 vCPUs (AMD EPYC).", "Together these used 6.7 vCPU-hours."]}}